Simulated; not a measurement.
{"formula": "KCrF3", "space_group": "C2/m", "property": "lattice thermal conductivity", "of": {"temperature_K": 300}, "method": {"name": "the phonons' Boltzmann equation with three-phonon, four-phonon and isotope scattering but none by spins, and wave-like tunnelling between branches, on forces from r²SCAN+U", "program": "The DFT code, phono3py 4.13 and FourPhonon 1.3, with our own scripts for the force constants", "known_error": "In our tests near 300 K, some in PBEsol, crystals that were too anharmonic for this method or had imaginary modes came out at 0.3 to 4 times the measured value."}, "notes": ["The forces are those of the antiferromagnetic state that was calculated, at 0 K. Heat that the spins carry is left out, and so is their scattering of phonons. That scattering would lower the lattice's part, above all where the spins are disordered. In our test at 300 K, MnF₂, MnO and MnTe, and NiO and Fe₂O₃ with a U, came out at 0.7 to 1.4 times their measured conductivities, but Cr₂O₃ at 3.4 times.", "An element's sites are numbered in the order in which the structure lists them.", "Wavevectors q are in the reciprocal axes of the conventional cell.", "The remaining notes are on the crystal's structure and ground state.", "In our tests on five chlorides and bromides, the gap in r²SCAN with a U was up to 1.5 eV too narrow. We have tested no fluoride, whose gap may be several eV too narrow.", "r²SCAN+U can choose the wrong magnetic order, or give one to a crystal that really has none."], "caution": "Some of these results are doubtful; see the notes after them.", "structure": {"cell": {"a": 7.893, "b": 8.657, "c": 5.813, "beta": 132.88}, "sites": [["K", "4g", 0, 0.2477, 0], ["Cr", "2c", 0, 0, 0.5], ["Cr", "2d", 0, 0.5, 0.5], ["F", "4h", 0, 0.2278, 0.5], ["F", "4i", 0.2071, 0, 0.4138], ["F", "4i", 0.3127, 0, 0.0447]], "relaxed_in": "r²SCAN+U (U = 1 eV on Cr)", "starting_structure": "a measured one from the Crystallography Open Database"}, "values": {"conductivity_W_per_m_K": null}, "ground_state": {"method": "r²SCAN+U", "program": "dft", "energy_above_hull_meV_per_atom": 43, "magnetic_order": "antiferromagnetic"}, "notes_on_the_results": {"notes": ["The conductivity isn't settled, since at 300 K the calculated widths of its phonons are on average 12.5% of their frequencies, and we trust this perturbation theory only up to 8%. Without four-phonon scattering, whose calculated rates are unsure once they are so high, the mean width would be 7.4%. The fitted force constants give no imaginary phonon.", "The solution itself came to 1.10 W/(m K), as a mean over directions. That and the figures below may be far off, and count as no values. In our tests, crystals that were too anharmonic mostly came out at 0.4 to 0.9 times their measured conductivities, but CuI at 4 times. The force constants were fitted to the forces in 70 randomly displaced supercells, with Born charges found by perturbation theory with PBEsol+U, on the crystal as relaxed in that, with a U of 2.8 eV on Cr.", "By direction, the solution came to 1.57 W/(m K) along a, 0.90 along b and 1.20 along c, and its principal values are 0.85, 0.90 and 1.57. The lowest lies 2° from the normal to a and b.", "The heat capacity is 2.54 MJ/(m³ K). In displacements as large as classical thermal motion's, the cubic forces are 25% of the harmonic ones. The strongest bonds set that figure, which says little of a loosely held atom. Over all the modes, most of which carry little heat, the phonons' widths are on average 12.5% of their frequencies, and would be 7.4% without four-phonon scattering. Four-phonon collisions make 29% of the scattering of those that carry the heat.", "Half of the heat is carried by phonons below 95 cm⁻¹, and nine tenths below 402, in a spectrum that reaches 574. Half is carried by free paths of over 1.0 nm, in modes that hold 5.1% of the heat capacity. Half is carried by phonons that are faster than 2.2 km/s, and half by those that live longer than 0.39 ps. These medians follow whichever modes still carry the heat, so more scattering can raise them.", "By frequency, in steps of 50 cm⁻¹ from zero, the shares of the heat are 31, 20, 8, 3, 8, 7, 9, 3, 2 and 4%, with 4% above 500. By branch, counted from the lowest at each wavevector, the first 6 carry 14, 21, 9, 2, 3 and 2%, and the other 24 together 49%.", "These are the 8 modes with the largest shares of the heat on this mesh of 882 wavevectors, each with its number of equivalent wavevectors, its frequency, speed and lifetime, and their joint share: branch 3 at q = (0, 1/7, 0), ×2, 28 cm⁻¹, 4.9 km/s, 8.4 ps, 2.9%; branch 2 at q = (1/7, 0, −1/7), ×2, 23 cm⁻¹, 2.9 km/s, 7.7 ps, 1.5%; branch 3 at q = (0, 0, 1/9), ×2, 40 cm⁻¹, 4.5 km/s, 3.4 ps, 1.5%; branch 2 at q = (0, 1/7, 0), ×2, 13 cm⁻¹, 2.4 km/s, 16 ps, 1.3%; branch 2 at q = (1/7, 1/7, −2/63), ×4, 23 cm⁻¹, 2.7 km/s, 5.0 ps, 1.1%; branch 2 at q = (1/7, 1/7, −1/7), ×4, 27 cm⁻¹, 2.6 km/s, 4.3 ps, 1.0%; branch 2 at q = (1/7, 0, −2/63), ×2, 19 cm⁻¹, 2.9 km/s, 6.3 ps, 1.0%; branch 2 at q = (0, 1/7, 1/9), ×4, 27 cm⁻¹, 2.5 km/s, 4.0 ps, 0.9%. The modes nearest Γ also stand for the longer waves that the mesh misses, so their shares, and those of the lowest frequencies, depend on the mesh. The four-phonon rates are sampled at random, so the lifetime and share of a mode that is scattered mostly that way can be far off.", "It would be 31% higher without four-phonon scattering, the same with one isotope of each element, and 1% lower by relaxation times, which treat every collision as resisting the flow. Tunnelling between modes gives 43% of it, or 0.47 W/(m K), which is left out of the shares of the heat above. Our own correction for the longest sound waves, which phono3py's mesh samples poorly, gives 4% of the conductivity. In grains of 100 nm, whose walls scatter every phonon, it is 1.08 W/(m K), or 98% as much. That includes 0.47 W/(m K) of tunnelling, which was calculated again with the walls' scattering added to the modes' widths. Of the heat in those grains, tunnelling aside, half is carried below 106 cm⁻¹ and nine tenths below 406, and the lowest three branches carry 42%. With tunnelling, the conductivity within such a grain is 1.54 W/(m K) along a, 0.86 along b and 1.18 along c. Tunnelling isn't calculated again for the mean values without four-phonon scattering and with one isotope of each element, but is held at 0.47 W/(m K).", "By the fitted force constants, the lowest optical mode at Γ is 46 cm⁻¹, with 97% of its kinetic energy on F (49% on F2 and 48% on F1); and the lowest mode of the waves that double the cell, at q = (1/2, 1/2, 1/2), is 36 cm⁻¹, with 61% of its kinetic energy on F (34% on F3 and 19% on F2), 25% on K and 14% on Cr (14% on Cr1). Under 40 cm⁻¹ the fit can be off by tens of cm⁻¹, and can hide a weak instability. A mode can be low because its atoms are heavy, so these shares needn't show which atom is held most loosely.", "At 300 K its phonons are strongly damped. Heat then also shifts their frequencies, which is left out, and can change the value by a third or more.", "A separate calculation of its harmonic spectrum, by frozen waves, found no imaginary mode at its own wavevectors.", "The remaining notes are on the crystal's structure and ground state.", "The lowest calculated mixture of competing phases rests on the fitted energy of Cr, with which that metal's compounds are usually off by 0.1 eV for each of its atoms, and seldom by over 0.3. Alloys and other metal-rich compounds of Cr are left out in r²SCAN+U, and one of them might lower the mixture."]}, "run_times": {"this_property": ["Drawing of randomly displaced supercells: 2 s on 4 vCPUs (AMD EPYC).", "r²SCAN+U single point, 74 runs (spin-polarised): from 13 s (60 atoms, 4 k-points) to 78 s (100 atoms, 2×2×2 k-mesh) on 16 vCPUs (AMD EPYC), summing to 36 min.", "PBEsol+U single point, 4 runs (20 atoms, spin-polarised): from 10 s (24 k-points, light settings) to 18 s (32 k-points) on 4 vCPUs (AMD EPYC), summing to 53 s.", "PBEsol+U single point (20 atoms, 144 k-points, spin-polarised): 13 s on 16 vCPUs (AMD EPYC).", "PBEsol+U search for the lowest filling of the orbitals, 2 runs (20 atoms, 8 k-points, spin-polarised, light settings): 9 to 11 s each on 4 vCPUs (AMD EPYC).", "PBEsol+U relaxation (20 atoms, 32 k-points, spin-polarised, 5 steps): 11 s on 16 vCPUs (AMD EPYC).", "PBEsol+U single point with band energies, 3 runs (20 atoms, 144 k-points, spin-polarised): from 11 s (bands at 25 k-points) to 22 s (bands at 77 k-points) on 16 vCPUs (AMD EPYC), summing to 47 s.", "PBEsol+U DFPT permittivity and Born charges with their ground state (20 atoms, 60 k-points, further k-points of its own for the field's response, spin-polarised): 35 s on 16 vCPUs (AMD EPYC).", "phono3py and FourPhonon, phonon Boltzmann transport with three-phonon scattering and randomly sampled four-phonon processes, after a fit of force constants to given forces (10 atoms, 882 three-phonon q-points): 5.7 min on 16 vCPUs (AMD EPYC).", "Together these used 12 vCPU-hours."]}}